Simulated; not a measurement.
{"formula": "BaSrRu2O8", "space_group": "R-3", "property": "Bader charges", "method": {"name": "r²SCAN, with Bader's analysis of the density", "program": "our DFT code", "known_error": "In our tests on over 100 crystals, our DFT code's and VASP's mean charges of an element differed by 0.01 e in the median, and by about 0.3 e at most, in perchlorates, where our DFT code's match a calculation with all the electrons."}, "notes": ["Sites are numbered by element in the order of the structure's list, and are given only where an element's atoms differ by 0.05 e or more.", "A Bader charge is not an oxidation state: in a salt it's usually smaller, and in an alloy it also counts how the atoms share the space.", "Our own script averages the atoms' charges, and gives any maximum of the density on a bond between two like atoms of a non-metal or metalloid to those atoms.", "The remaining notes are on the crystal's structure and ground state.", "r²SCAN can choose the wrong magnetic order, or give one to a crystal that really has none."], "caution": "The crystal's structure or ground state is in some doubt; see the notes after the results.", "structure": {"cell": {"a": 5.5, "c": 22.365}, "sites": [["Ba", "3a", 0, 0, 0], ["Sr", "3b", 0, 0, 0.5], ["Ru", "6c", 0, 0, 0.2523], ["O", "6c", 0, 0, 0.3314], ["O", "18f", 0.0036, 0.3801, 0.4354]], "relaxed_in": "r²SCAN", "starting_structure": "a calculated one from the Alexandria database"}, "values": {"mean_charges_e": {"Ba": 1.68, "Sr": 1.7, "Ru": 2.06, "O": -0.94}, "charges_of_unlike_sites_e": {"O1": -0.89, "O2": -0.95}, "mean_basin_volumes_Å3": {"Ba": 24.3, "Sr": 17.5, "Ru": 12.5, "O": 16.1}}, "ground_state": {"method": "r²SCAN", "program": "our DFT code", "energy_above_hull_meV_per_atom": 78, "magnetic_order": "antiferromagnetic"}, "notes_on_the_results": {"notes": ["The remaining notes are on the crystal's structure and ground state.", "Without a U, the gap in r²SCAN of a compound with moments on an open d shell can be several times too narrow.", "The ground state leaves out spin–orbit coupling, which is strong on Ru, and can change or remove the moments, and with them the order and any gap."]}, "run_times": {"this_property": ["Our DFT code, r²SCAN single point with Bader charges (24 atoms, 98 k-points, spin-polarised): 28 s on 16 vCPUs (AMD EPYC)."]}}